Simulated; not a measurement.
{"formula": "C14H24F4N4Ti", "space_group": "P-1", "property": "band gap under pressure", "method": {"name": "r²SCAN+rVV10, from cells of slightly less and more volume with the shape and atoms relaxed, at 0 K", "program": "dft", "known_error": "In our tests of r²SCAN on nine mostly stiff crystals without moments, the gap's dE/d ln V was on average 1.0 eV from the measured one and its dE/dP 7 meV per GPa, though a soft crystal's error per GPa can be many times that."}, "notes": ["Its molecules, chains or layers are only weakly bound to one another, so the modulus, and any slope per GPa, is rough.", "The remaining notes are on the crystal's structure and ground state.", "In a crystal of molecules, the gap in r²SCAN+rVV10 was typically 35 to 45% narrower than by G₀W₀ in our tests."], "structure": {"cell": {"a": 7.898, "b": 8.205, "c": 7.924, "alpha": 115.83, "beta": 98.64, "gamma": 113.68}, "sites": [["N", "2i", 0.353, 0.4898, 0.1859], ["N", "2i", 0.486, 0.3324, 0.2505], ["H", "2i", 0.0478, 0.2686, 0.6114], ["H", "2i", 0.059, 0.4013, 0.0548], ["H", "2i", 0.1167, 0.5323, 0.6892], ["H", "2i", 0.0915, 0.3531, 0.4444], ["H", "2i", 0.1878, 0.0854, 0.6548], ["H", "2i", 0.2222, 0.6759, 0.2504], ["H", "2i", 0.2359, 0.5763, 0.0077], ["H", "2i", 0.372, 0.0454, 0.2299], ["H", "2i", 0.4103, 0.1642, 0.8356], ["H", "2i", 0.3758, 0.0516, 0.576], ["H", "2i", 0.4054, 0.8736, 0.8212], ["H", "2i", 0.3886, 0.7451, 0.568], ["Ti", "1a", 0, 0, 0], ["C", "2i", 0.1418, 0.4036, 0.6042], ["C", "2i", 0.2089, 0.5389, 0.1209], ["C", "2i", 0.305, 0.3051, 0.172], ["C", "2i", 0.3493, 0.1572, 0.6976], ["C", "2i", 0.3555, 0.4717, 0.6907], ["C", "2i", 0.4408, 0.3707, 0.7313], ["C", "2i", 0.517, 0.1791, 0.2731], ["F", "2i", 0.049, 0.9573, 0.2084], ["F", "2i", 0.1222, 0.8555, 0.882]], "relaxed_in": "r²SCAN+rVV10", "starting_structure": "a measured one from the Crystallography Open Database"}, "values": {"gap_slope_with_pressure_meV_per_GPa": -121, "gap_slope_with_log_volume_eV": 1.68, "least_direct_gap_slope_with_log_volume_eV": 1.7, "hydrostatic_bulk_modulus_GPa": 13.9}, "ground_state": {"method": "r²SCAN+rVV10", "program": "dft", "energy_above_hull_meV_per_atom": 143, "band_gap_eV": 2.56, "magnetic_order": "none"}, "notes_on_the_results": {"notes": ["With 2% less and more volume (steps of 0.02 in ln V), and the shape and atoms relaxed, the pressure changes by +0.30 and −0.25 GPa, which is a bulk modulus of 13.9 GPa. Each 1% of volume changes a by 0.10%, b by 0.36% and c by 0.78%, and the angles too.", "The r²SCAN+rVV10 gap changes by −33 meV when squeezed and by +34 meV when stretched, so dE/d ln V is 1.68 eV and dE/dP is −120.9 meV per GPa.", "The least direct gap changes by −33 meV when squeezed and by +35 meV when stretched, so its dE/d ln V is 1.70 eV and its dE/dP is −123.0 meV per GPa.", "The remaining notes are on the crystal's structure and ground state.", "Its volume ends 7% smaller than in the measured structure from which it began. The calculation leaves out thermal and zero-point expansion."]}, "run_times": {"this_property": ["r²SCAN+rVV10 relaxation in a fixed cell, 11 runs (47 atoms, 120 k-points): from 26 s (1 step) to 2.3 min (8 steps) on 16 vCPUs, summing to 13 min.", "r²SCAN+rVV10 single point with band energies, 3 runs (47 atoms, 3×3×3 k-mesh, bands at 38 k-points): 14 to 22 s each on 16 vCPUs (Intel Xeon), summing to 55 s.", "Together these used 3.6 vCPU-hours."]}}